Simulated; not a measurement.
{"series": "Wet etching by peracetic acid, as an oxidant, with 3 further water molecules: Si–Si bonds of a centre with H in cages cut from silicon", "what_changes": "the site", "about": "These values are gathered from the members' own records, and the series may have further members that aren't given here. A pair of members is compared in the methods that have both. The methods disagree on it if two put it in opposite orders, each by more than any stated margin, and it's otherwise too close to tell if one is within that margin. Signs are counted likewise. A percentage is null where the mean size is within the margin. Agreement between methods doesn't show that they're right.", "quantities": [{"quantity": "the free-energy barrier at 25 °C, in kJ/mol, as the largest rise from the separate reactants, their complex or an intermediate", "methods_and_checks": ["Each cluster is a free molecule, whose name gives the bond that breaks after a dash, or as atoms 1 and 2 of its SMILES, and one step's rate isn't a film's etch rate. The functionals' values are def2-TZVPD single points by PySCF 2.15.1, in SMD water unless another continuum is named, on B3LYP-D4's structures, which a learned potential proposed, and with B3LYP-D4's vibrations. Any CCSD(T) is Psi4 1.11's DLPNO, with MP2's correction to the basis limit and ωB97M-V's solvation. The separate reactants are the cluster alone, and the etchant with its waters, each at 1 mol/L but for water, which is pure. Every method's barrier is along the path whose top is the lowest found by ωB97M-V, though it may start from a minimum beside that path, and every method's highest free energy is on that same path, which needn't be the lowest by the other methods. These calculations missed their check against measurements. ωB97M-V's barriers are 13 kJ/mol (17%) off on average for molecules in water, and order 49 of 53 clearly different pairs rightly, but its differences are about as far off as the measured ones are large. Against films' etch rates it's 27 kJ/mol (30%) off for Si, Ge and their compounds, and 44 (54%) too low for metals' oxides. It orders only 24 of 35 clear pairs of films rightly, and wrongly makes nitride faster than silica in dilute HF, and Ge slower than Si in H₂O₂.", "In our oxidations by peroxides, ωB97M-V is on average 14 kJ/mol (about 12% of the barrier) above CCSD(T) at 100 highest saddles whose O–O is over 1.7 Å, by up to 49, but on average level with it at 292 shorter ones. So a barrier with a long O–O is probably too high, and its choice between two mechanisms with unlike O–O lengths is unreliable.", "The products' complex is the lowest oxidised form that was found, which may lie further steps beyond the last saddle."], "members": [{"member": "SiH–Si at a corner of a ten-atom cage cut from silicon and capped with H, as on a (111) face", "note": "Oxidation in one step.", "ωB97M-V": 121.4, "PBE0-D3(BJ)": 106.0, "r²SCAN-D4": 77.2, "LC-ωPBE-D3(BJ)": 142.5, "ωB97M-V in C-PCM": 140.1}, {"member": "SiH₂–Si on an edge of a ten-atom cage cut from silicon and capped with H, as on a (100) face", "note": "Oxidation in one step.", "ωB97M-V": 120.6, "PBE0-D3(BJ)": 105.6, "r²SCAN-D4": 76.6, "LC-ωPBE-D3(BJ)": 142.0, "ωB97M-V in C-PCM": 138.9}, {"member": "SiH–Si across the dimer of a nine-atom cage cut from Si(100) and capped with H", "note": "Oxidation in one step.", "ωB97M-V": 111.1, "PBE0-D3(BJ)": 99.8, "r²SCAN-D4": 72.2, "LC-ωPBE-D3(BJ)": 129.5, "ωB97M-V in C-PCM": 126.5}, {"member": "SiH–Si under the dimer of a nine-atom cage cut from Si(100) and capped with H", "note": "Oxidation in several steps.", "ωB97M-V": 108.4, "PBE0-D3(BJ)": 95.4, "r²SCAN-D4": 75.6, "LC-ωPBE-D3(BJ)": 128.9, "ωB97M-V in C-PCM": 118.8}], "agreement": {"margin": 4.0, "all methods": {"on_each_member's_sign": {"agree": 4, "disagree": 0}, "on_each_pair's_order": {"agree": 2, "disagree": 0, "too_close_to_tell": 4}}, "PBE0-D3(BJ) against ωB97M-V": {"on_each_member's_sign": {"agree": 4, "disagree": 0}, "on_each_pair's_order": {"agree": 4, "disagree": 0, "too_close_to_tell": 2}, "mean_difference": -13.7, "mean_absolute_difference_as_percent_of_the_mean_size": 11.9, "mean_absolute_difference_in_changes_between_members_as_percent_of_their_mean_size": 29.5}, "r²SCAN-D4 against ωB97M-V": {"on_each_member's_sign": {"agree": 4, "disagree": 0}, "on_each_pair's_order": {"agree": 2, "disagree": 0, "too_close_to_tell": 4}, "mean_difference": -40.0, "mean_absolute_difference_as_percent_of_the_mean_size": 34.6, "mean_absolute_difference_in_changes_between_members_as_percent_of_their_mean_size": 81.0}, "LC-ωPBE-D3(BJ) against ωB97M-V": {"on_each_member's_sign": {"agree": 4, "disagree": 0}, "on_each_pair's_order": {"agree": 4, "disagree": 0, "too_close_to_tell": 2}, "mean_difference": 20.4, "mean_absolute_difference_as_percent_of_the_mean_size": 17.6, "mean_absolute_difference_in_changes_between_members_as_percent_of_their_mean_size": 19.8}, "ωB97M-V in C-PCM against ωB97M-V": {"on_each_member's_sign": {"agree": 4, "disagree": 0}, "on_each_pair's_order": {"agree": 4, "disagree": 0, "too_close_to_tell": 2}, "mean_difference": 15.7, "mean_absolute_difference_as_percent_of_the_mean_size": 13.6, "mean_absolute_difference_in_changes_between_members_as_percent_of_their_mean_size": 57.3}}}, {"quantity": "the path's highest free energy above the separate reactants at 25 °C, in kJ/mol", "methods_and_checks": ["Each cluster is a free molecule, whose name gives the bond that breaks after a dash, or as atoms 1 and 2 of its SMILES, and one step's rate isn't a film's etch rate. The functionals' values are def2-TZVPD single points by PySCF 2.15.1, in SMD water unless another continuum is named, on B3LYP-D4's structures, which a learned potential proposed, and with B3LYP-D4's vibrations. Any CCSD(T) is Psi4 1.11's DLPNO, with MP2's correction to the basis limit and ωB97M-V's solvation. The separate reactants are the cluster alone, and the etchant with its waters, each at 1 mol/L but for water, which is pure. Every method's barrier is along the path whose top is the lowest found by ωB97M-V, though it may start from a minimum beside that path, and every method's highest free energy is on that same path, which needn't be the lowest by the other methods. These calculations missed their check against measurements. ωB97M-V's barriers are 13 kJ/mol (17%) off on average for molecules in water, and order 49 of 53 clearly different pairs rightly, but its differences are about as far off as the measured ones are large. Against films' etch rates it's 27 kJ/mol (30%) off for Si, Ge and their compounds, and 44 (54%) too low for metals' oxides. It orders only 24 of 35 clear pairs of films rightly, and wrongly makes nitride faster than silica in dilute HF, and Ge slower than Si in H₂O₂.", "In our oxidations by peroxides, ωB97M-V is on average 14 kJ/mol (about 12% of the barrier) above CCSD(T) at 100 highest saddles whose O–O is over 1.7 Å, by up to 49, but on average level with it at 292 shorter ones. So a barrier with a long O–O is probably too high, and its choice between two mechanisms with unlike O–O lengths is unreliable.", "The products' complex is the lowest oxidised form that was found, which may lie further steps beyond the last saddle."], "members": [{"member": "SiH–Si at a corner of a ten-atom cage cut from silicon and capped with H, as on a (111) face", "ωB97M-V": 121.4, "PBE0-D3(BJ)": 106.0, "r²SCAN-D4": 77.2, "LC-ωPBE-D3(BJ)": 142.5, "ωB97M-V in C-PCM": 140.1}, {"member": "SiH₂–Si on an edge of a ten-atom cage cut from silicon and capped with H, as on a (100) face", "ωB97M-V": 120.6, "PBE0-D3(BJ)": 105.6, "r²SCAN-D4": 76.6, "LC-ωPBE-D3(BJ)": 142.0, "ωB97M-V in C-PCM": 138.9}, {"member": "SiH–Si across the dimer of a nine-atom cage cut from Si(100) and capped with H", "ωB97M-V": 111.1, "PBE0-D3(BJ)": 99.8, "r²SCAN-D4": 72.2, "LC-ωPBE-D3(BJ)": 129.5, "ωB97M-V in C-PCM": 126.5}, {"member": "SiH–Si under the dimer of a nine-atom cage cut from Si(100) and capped with H", "ωB97M-V": 108.4, "PBE0-D3(BJ)": 95.4, "r²SCAN-D4": 75.6, "LC-ωPBE-D3(BJ)": 128.9, "ωB97M-V in C-PCM": 118.8}], "agreement": {"margin": 4.0, "all methods": {"on_each_member's_sign": {"agree": 4, "disagree": 0}, "on_each_pair's_order": {"agree": 2, "disagree": 0, "too_close_to_tell": 4}}, "PBE0-D3(BJ) against ωB97M-V": {"on_each_member's_sign": {"agree": 4, "disagree": 0}, "on_each_pair's_order": {"agree": 4, "disagree": 0, "too_close_to_tell": 2}, "mean_difference": -13.7, "mean_absolute_difference_as_percent_of_the_mean_size": 11.9, "mean_absolute_difference_in_changes_between_members_as_percent_of_their_mean_size": 29.5}, "r²SCAN-D4 against ωB97M-V": {"on_each_member's_sign": {"agree": 4, "disagree": 0}, "on_each_pair's_order": {"agree": 2, "disagree": 0, "too_close_to_tell": 4}, "mean_difference": -40.0, "mean_absolute_difference_as_percent_of_the_mean_size": 34.6, "mean_absolute_difference_in_changes_between_members_as_percent_of_their_mean_size": 81.0}, "LC-ωPBE-D3(BJ) against ωB97M-V": {"on_each_member's_sign": {"agree": 4, "disagree": 0}, "on_each_pair's_order": {"agree": 4, "disagree": 0, "too_close_to_tell": 2}, "mean_difference": 20.4, "mean_absolute_difference_as_percent_of_the_mean_size": 17.6, "mean_absolute_difference_in_changes_between_members_as_percent_of_their_mean_size": 19.8}, "ωB97M-V in C-PCM against ωB97M-V": {"on_each_member's_sign": {"agree": 4, "disagree": 0}, "on_each_pair's_order": {"agree": 4, "disagree": 0, "too_close_to_tell": 2}, "mean_difference": 15.7, "mean_absolute_difference_as_percent_of_the_mean_size": 13.6, "mean_absolute_difference_in_changes_between_members_as_percent_of_their_mean_size": 57.3}}}, {"quantity": "the free energy of the whole reaction with the neutral reagent, between separate molecules with no explicit water at 25 °C, in kJ/mol", "methods_and_checks": ["Each cluster is a free molecule, whose name gives the bond that breaks after a dash, or as atoms 1 and 2 of its SMILES, and one step's rate isn't a film's etch rate. The functionals' values are def2-TZVPD single points by PySCF 2.15.1, in SMD water unless another continuum is named, on B3LYP-D4's structures, which a learned potential proposed, and with B3LYP-D4's vibrations. Any CCSD(T) is Psi4 1.11's DLPNO, with MP2's correction to the basis limit and ωB97M-V's solvation. The separate reactants are the cluster alone, and the etchant with its waters, each at 1 mol/L but for water, which is pure.", "Against eight measured equilibria, ωB97M-V's net reactions are 28 kJ/mol (109%) too favourable for the four in which HF replaces a borate's OH, and 6 (47%) off on average for the rest."], "members": [{"member": "SiH–Si at a corner of a ten-atom cage cut from silicon and capped with H, as on a (111) face", "ωB97M-V": -466.8, "PBE0-D3(BJ)": -439.4, "r²SCAN-D4": -446.8, "LC-ωPBE-D3(BJ)": -456.5, "CCSD(T)": -468.9, "ωB97M-V in C-PCM": -466.9}, {"member": "SiH₂–Si on an edge of a ten-atom cage cut from silicon and capped with H, as on a (100) face", "ωB97M-V": -466.8, "PBE0-D3(BJ)": -439.4, "r²SCAN-D4": -446.8, "LC-ωPBE-D3(BJ)": -456.5, "CCSD(T)": -468.9, "ωB97M-V in C-PCM": -466.9}, {"member": "SiH–Si across the dimer of a nine-atom cage cut from Si(100) and capped with H", "ωB97M-V": -473.5, "PBE0-D3(BJ)": -446.7, "r²SCAN-D4": -454.5, "LC-ωPBE-D3(BJ)": -466.9, "CCSD(T)": -475.7, "ωB97M-V in C-PCM": -473.4}, {"member": "SiH–Si under the dimer of a nine-atom cage cut from Si(100) and capped with H", "ωB97M-V": -475.4, "PBE0-D3(BJ)": -447.9, "r²SCAN-D4": -455.5, "LC-ωPBE-D3(BJ)": -467.2, "CCSD(T)": -477.5, "ωB97M-V in C-PCM": -475.2}], "agreement": {"margin": 4.0, "all methods": {"on_each_member's_sign": {"agree": 4, "disagree": 0}, "on_each_pair's_order": {"agree": 4, "disagree": 0, "too_close_to_tell": 2}}, "PBE0-D3(BJ) against ωB97M-V": {"on_each_member's_sign": {"agree": 4, "disagree": 0}, "on_each_pair's_order": {"agree": 4, "disagree": 0, "too_close_to_tell": 2}, "mean_difference": 27.3, "mean_absolute_difference_as_percent_of_the_mean_size": 5.8, "mean_absolute_difference_in_changes_between_members_as_percent_of_their_mean_size": 6.5}, "r²SCAN-D4 against ωB97M-V": {"on_each_member's_sign": {"agree": 4, "disagree": 0}, "on_each_pair's_order": {"agree": 4, "disagree": 0, "too_close_to_tell": 2}, "mean_difference": 19.7, "mean_absolute_difference_as_percent_of_the_mean_size": 4.2, "mean_absolute_difference_in_changes_between_members_as_percent_of_their_mean_size": 9.5}, "LC-ωPBE-D3(BJ) against ωB97M-V": {"on_each_member's_sign": {"agree": 4, "disagree": 0}, "on_each_pair's_order": {"agree": 4, "disagree": 0, "too_close_to_tell": 2}, "mean_difference": 8.85, "mean_absolute_difference_as_percent_of_the_mean_size": 1.9, "mean_absolute_difference_in_changes_between_members_as_percent_of_their_mean_size": 40.6}, "CCSD(T) against ωB97M-V": {"on_each_member's_sign": {"agree": 4, "disagree": 0}, "on_each_pair's_order": {"agree": 4, "disagree": 0, "too_close_to_tell": 2}, "mean_difference": -2.12, "mean_absolute_difference_as_percent_of_the_mean_size": 0.5, "mean_absolute_difference_in_changes_between_members_as_percent_of_their_mean_size": 0.9}, "ωB97M-V in C-PCM against ωB97M-V": {"on_each_member's_sign": {"agree": 4, "disagree": 0}, "on_each_pair's_order": {"agree": 4, "disagree": 0, "too_close_to_tell": 2}, "mean_difference": 0.025, "mean_absolute_difference_as_percent_of_the_mean_size": 0.0, "mean_absolute_difference_in_changes_between_members_as_percent_of_their_mean_size": 3.4}}}]}